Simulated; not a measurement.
{"formula": "Ac2NpO6", "space_group": "Pnnm", "property": "relaxed structure and formation energy", "method": {"name": "r²SCAN+U (U = 1 eV on Np)", "program": "dft", "known_error": "On 18 oxides and halides of Np and Pu in our tests, each left out of the fit of its elements' energies, it missed measured formation enthalpies by 0.04 eV per atom on average, but, partly against estimated enthalpies, it put some halides 0.05 to 0.27 too low."}, "notes": ["A learned potential took the relaxation's first steps, and DFT finished it. No distortion of lower symmetry was looked for, except any that an order of spins or orbitals brings, so the crystal may be unstable against one.", "The values with spin–orbit coupling rest on a further run, with no atom moved and the spins started along c. All the others leave it out.", "The hull is built from a list of measured and predicted phases of these elements, in the same method. Most of those were relaxed by a learned potential and then loosely by DFT, which in a few left the potential's cell as it was.", "The energies of the metals with a U, and of O₂, F₂ and Cl₂, each have a shift that is fitted to measured formation enthalpies.", "A label such as O1 counts that element's sites, in the structure's order.", "The formation energy is relative to fcc Ac, Np's fitted energy and O₂'s fitted energy.", "Our list of phases has no other structure of this formula, so none was compared.", "The moments on neptunium are the spins alone, without the orbital moment, which opposes the spin and is usually as large or larger. The real moments on neptunium, and their order, may be quite different, or they may vanish.", "Actinium and neptunium have no stable isotopes, so this crystal is radioactive.", "The formation energy isn't corrected for spin–orbit coupling.", "In our tests on NpO₂ and PuO₂, the gap in r²SCAN+U was 0.9 to 1.4 eV too narrow (against the measured gaps in McCleskey et al., J. Appl. Phys. 113, 013515, 2013).", "With spin–orbit coupling a gap in r²SCAN+U is usually too narrow, so it needn't be nearer the real one than the gap without.", "r²SCAN+U can choose the wrong magnetic order, or give one to a crystal that really has none."], "caution": "Some of these results are doubtful; see the notes after them.", "structure": {"cell": {"a": 6.096, "b": 6.188, "c": 9.599}, "sites": [["Ac", "4e", 0, 0, 0.2841], ["Np", "2c", 0, 0.5, 0], ["O", "4g", 0.2875, 0.3408, 0], ["O", "8h", 0.1461, 0.689, 0.1561]], "relaxed_in": "r²SCAN+U (U = 1 eV on Np)", "before_relaxation": {"source": "a calculated one from the Alexandria database", "space_group": "Pnnm", "cell": {"a": 6.13, "b": 6.169, "c": 9.682}, "sites": [["Ac", "4e", 0, 0, 0.2869], ["Np", "2c", 0, 0.5, 0], ["O", "4g", 0.2902, 0.3419, 0], ["O", "8h", 0.1452, 0.6904, 0.1559]]}}, "values": {"formation_energy_eV_per_atom": -3.449, "energy_above_hull_meV_per_atom": 4, "band_gap_eV": 2.92, "gap_is_direct": false, "least_direct_gap_eV": 2.94, "density_g_per_cm3": 7.22, "volume_Å3_per_atom": 20.12, "magnetic_order": "ferromagnetic", "kind_of_order_is_decided_in_this_method": false, "net_moment_μB_per_formula_unit": 1.0, "band_gap_with_spin_orbit_eV": 2.51, "dimensions_of_bonding": 3, "is_polar": false, "nearest_neighbours_Å": {"Np–O": 2.01, "Ac–O": 2.45}, "neighbours": {"Ac": "6 O (2 at 2.45, 2 at 2.52 and 2 at 2.64 Å)", "Np": "6 O (2 at 2.01 and 4 at 2.10 Å) [NpO₆ octahedron, angles 84 to 96°]", "O1": "1 Np at 2.01 Å and 2 Ac at 2.64 Å", "O2": "1 Np at 2.10 Å and 2 Ac at 2.45 and 2.52 Å"}, "shortest_distances_of_other_pairs_Å": {"Ac–Np": 3.69}, "lowest_mixture_of_other_formulas": [{"formula": "AcNpO4", "space_group": "C2/c", "share_of_atoms": 0.533, "formation_energy_eV_per_atom": -3.576, "structure_is_from": "our own calculations"}, {"formula": "Ac6NpO12", "space_group": "R-3", "share_of_atoms": 0.422, "formation_energy_eV_per_atom": -3.66, "structure_is_from": "Alexandria"}, {"formula": "O2", "share_of_atoms": 0.044}], "energy_above_that_mixture_meV_per_atom": 4}, "notes_on_the_results": {"notes": ["Another state ties with parallel spins, which are shown by convention.", "The lowest orders that were compared lie within 1 meV per magnetic atom of each other, so in this method the crystal would order only below about 10 K, if at all, unless other pairs of spins couple more strongly.", "Through its 6 O, Ac shares edges with 1 Ac and 2 Np, and corners with 4 Ac (Ac–O–Ac 124°) and 2 Np. Through its 6 O, Np shares edges with 4 Ac, and corners with 4 Ac.", "The relaxed crystal is itself among the listed phases, one from Alexandria.", "The magnetic order is undecided, since the lowest states are too close to rank with confidence.", "Occupations of the f shells' natural orbitals, out of 1 for each spin, with U = 1 eV on Np: Np, majority 0.99, 0.42, 0.34 × 2, 0.14 × 2, 0.11 and minority 0.32, 0.24 × 2, 0.13 × 2, 0.10, 0.00. These 5f orbitals are found without spin–orbit coupling, which would mix them, so the real states are combinations of them.", "The electrons with a U may settle in several states, and this is the lowest that a search found in this cell.", "The band gap is indirect, from the zone-boundary point k = (0.5, 0, 0) to Γ. Both edges of the gap belong to the majority spin. The least direct gap within one spin lies at Γ. Here k is in the reciprocal axes of the conventional cell."]}, "run_times": {"relaxation_and_ground_state": ["The learned potential PET-OMat, first guess at the structure, which DFT may not use (18 atoms): 14 s on 4 vCPUs (AMD EPYC).", "r²SCAN+U single point, 13 runs: from 37 s (18 atoms, 18 k-points, spin-polarised, light settings) to 2.6 min (36 atoms, 8 k-points, spin-polarised, light settings) on 4 vCPUs (Intel Xeon), summing to 18 min.", "r²SCAN+U single point, 4 runs (spin-polarised): from 35 s (18 atoms, 96 k-points) to 4.2 min (36 atoms, 48 k-points) on 16 vCPUs, summing to 6.6 min.", "r²SCAN+U search for the lowest filling of the orbitals, 2 runs (18 atoms, 8 k-points, spin-polarised, light settings): 34 s to 3.7 min each on 4 vCPUs (Intel Xeon).", "r²SCAN+U relaxation (18 atoms, 36 k-points, spin-polarised, 9 steps): 2.3 min on 16 vCPUs (Intel Xeon).", "r²SCAN+U single point with band energies, 3 runs (18 atoms, spin-polarised): from 23 s (18 k-points, bands at 17 k-points) to 33 s (96 k-points, bands at 67 k-points) on 16 vCPUs (AMD EPYC), summing to 85 s.", "r²SCAN+U+SOC single point with band energies, 2 runs (18 atoms, 18 k-points): 88 s (bands at 17 k-points) and 7.2 min (with a search for the band edges over many further k-points) on 16 vCPUs (AMD EPYC).", "Together these used 6.6 vCPU-hours."]}}